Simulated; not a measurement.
{"subject": "Diffusion of Se along the Σ11 (113)[1-10] symmetric tilt boundary of Cu (fcc)", "series": ["Solutes and the host's own atoms diffusing along the Σ11 (113)[1-10] symmetric tilt boundary of Cu (fcc), in which the moving element changes", "Diffusion of Se along grain boundaries of Cu (fcc), in which the boundary changes", "Diffusion of Se along the Σ11 (113)[1-10] symmetric tilt boundary of metals, in which the host changes"], "method": "Plane-wave PAW r²SCAN, at a cutoff of 450 eV, with no spin–orbit coupling, zero-point energy, tunnelling or entropy. The periodic cell has 176 sites and one defect, 9.8 Å from its images. Its size is fixed, as are the atoms at its second boundary, 12.0 Å away. The perfect crystal's cell has 108 sites, and meshes that are about as dense. A learned potential proposed the defect's forms and the hops between them, some of several atoms at once, within about 4.5 Å of the boundary. An optimiser of ours then relaxed on r²SCAN's forces the forms that might be lowest, and the forms and saddles of the lowest routes, aiming at 0.03 eV/Å, on 4 k-points and with a Gaussian smearing of 0.25 eV. Those runs had no spin. It passed by those of the host's hops that the potential, corrected by the case's DFT results, put about 0.3 eV or more under their route's top. Hops in which atoms pass from site to site in a ring round the cell were left out. Each relaxed hop was traced from end to end, in steps that move no atom by more than about 1 Å, so a short one may have no points but its ends and its top. No frequencies were calculated. Each energy is a single point on 30 k-points, with a search for lower electronic states, extrapolated from a smearing of 0.15 eV. There the program solves a few k-points and interpolates to the rest, and the search's trials take a coarser mesh. The other methods are such single points on r²SCAN's deciding structures, on 30 k-points, scaled to their own volume of Cu: PBEsol (360 eV, lengths × 0.9964) and RPBE (360 eV, lengths × 1.0269). Lengths, charges and moments are r²SCAN's. A route is a chain of hops that carries Se on without end, at least partly along the named direction, and its migration barrier is its highest point over that defect's lowest form. A guest and its vacancy or extra atom travel together, within about half the cell's width, so routes on which they part are left out. Each activation energy counts from the lowest state in its own cell, so where the boundary binds the mover it can have a higher one than the crystal and still carry more. An activation energy adds the cost of forming that defect from the lowest state of Se in the same cell, with the host's atoms taken from or given to the perfect crystal.", "known_errors": "In random cases without a gap, a second search, twice as hard and on another potential, changed the easiest direction's value by 0.03 eV on average (2% of the mean value), and by over 0.1 eV in 4 of 32, and the other direction's by 0.02 eV on average (1% of the mean value), and by over 0.1 eV in 3 of 32. In tests, mostly of metals' grain boundaries, a new search in a cell of about twice the area changed the easiest direction's value by 0.15 eV on average (8% of the mean value), and by over 0.1 eV in 7 of 12, and the other direction's by 0.13 eV on average (6% of the mean value), and by over 0.1 eV in 3 of 11. One ordered boundary or interface at 0 K isn't a real one, which is more disordered and has many routes.", "lab_check": "This sort missed its lab check, of activation energies in metals. Differences between guests in one metal were off by 0.41 eV, or 148% of their measured size. Differences between metals' self-diffusion were off by 0.50 eV, or 54% of their measured size. Most guests' measurements are of the triple product, which includes segregation, and were compared with the route's top over the guest in the perfect crystal. The median of three of our higher-energy boundaries stood for a polycrystal. Each was taken in its easiest direction, though a real polycrystal needs the harder ones too.", "clean_boundary": {"method": "r²SCAN", "crystal": "fcc", "sigma": 11, "disorientation_deg": 50.48, "energy_J_m2": 0.348, "excess_volume_A": 0.14, "work_of_separation_J_m2": 3.36, "roomiest_hole_radius_A": 1.92, "roomiest_hole_radius_in_the_bulk_A": 1.79, "repeat_in_coincidence_cells": 1, "found_by": "A search of 2,376 trials on interatomic potentials, ranked by the learned PET-MAD, varied the grains' slide, the boundary's number of atoms and its repeat, at the crystal's composition. r²SCAN relaxed the lowest candidates, and this is the lowest of those that ended soundly, or the simplest that ties with it."}, "in_the_perfect_crystal": [{"defect": "Se on a site", "searched": {"PET-MAD": {"starts": 5, "forms": 1}, "r²SCAN": {"forms": 1}}, "forms": [{"form": "A", "Se": {"neighbours_A": {"Cu": [2.59, 2.59, 2.59, 2.59, 2.59, 2.59, 2.59, 2.59, 2.59, 2.6, 2.6, 2.6]}, "next_atom_beyond_those_A": 3.6, "Voronoi_volume_A3": 12.3, "from_the_nearest_Cu_site_A": 0.0, "Bader_charge_e": -0.54}, "over_the_lowest_form_eV": {"r²SCAN": 0.0}}], "lowest_form_over_the_lowest_state_of_Se_here_eV": {"r²SCAN": 0.0, "PBEsol": 0.0, "RPBE": 0.0}}, {"defect": "Se in place of Cu, with one Cu vacancy", "searched": {"PET-MAD": {"starts": 20, "forms": 5, "paths": 9}, "r²SCAN": {"forms": 1, "paths": 2, "further_tops_looked_at": 1}}, "forms": [{"form": "A", "Se": {"neighbours_A": {"Cu": [2.5, 2.5, 2.51, 2.51, 2.58, 2.6, 2.68, 2.68, 2.69, 2.69, 2.73]}, "next_atom_beyond_those_A": 3.45, "Voronoi_volume_A3": 13.5, "from_the_nearest_Cu_site_A": 0.19, "Bader_charge_e": -0.53}, "emptiest_Cu_site_before_it_was_emptied": {"neighbours_A": {"Cu": [2.53, 2.53, 2.53, 2.53, 2.53, 2.53, 2.53, 2.53, 2.53, 2.53, 2.53, 2.53]}, "next_atom_beyond_those_A": 3.58, "Voronoi_volume_A3": 11.4}, "nearest_atom_to_that_site_now_A": 2.33, "Se_to_that_A": 2.33, "over_the_lowest_form_eV": {"r²SCAN": 0.0}}], "lowest_form_over_the_lowest_state_of_Se_here_eV": {"r²SCAN": 0.7, "PBEsol": 0.83, "RPBE": 0.62}, "main_hops": [{"hop": 1, "between_forms": ["A", "A"], "atoms_that_move_A": [["Se", 2.14]], "Se_at_the_top": {"neighbours_A": {"Cu": [2.36, 2.36, 2.36, 2.36, 2.79, 2.79, 2.8, 2.81]}, "next_atom_beyond_those_A": 3.35, "Voronoi_volume_A3": 15.1, "Bader_charge_e": -0.49}, "top_over_its_two_ends_eV": {"r²SCAN": [0.35, 0.35]}, "top_over_the_lowest_form_eV": {"r²SCAN": 0.35}}, {"hop": 2, "between_forms": ["A", "A"], "atoms_that_move_A": [["Cu", 2.59]], "Cu_at_the_top": {"neighbours_A": {"Cu": [2.29, 2.36, 2.37, 2.65, 2.65, 2.87, 2.88], "Se": [2.34]}, "next_atom_beyond_those_A": 3.24, "Voronoi_volume_A3": 14.6, "Bader_charge_e": 0.15}, "top_over_its_two_ends_eV": {"r²SCAN": [0.88, 0.88]}, "top_over_the_lowest_form_eV": {"r²SCAN": 0.88}}], "lowest_route_in_any_direction": {"hops_in_a_repeat": 4, "repeat_A": 2.53, "highest_hop": 2, "migration_barrier_eV": {"r²SCAN": 0.88, "PBEsol": 0.9, "RPBE": 0.76}}}, {"defect": "Se as an interstitial, or on a site beside an interstitial Cu atom", "not_calculated": "The learned potential put this defect's forms, and any routes that it found, over 1 eV above another's."}], "at_the_boundary": [{"defect": "Se on a site", "searched": {"PET-MAD": {"starts": 21, "forms": 5}, "r²SCAN": {"forms": 3}}, "forms": [{"form": "A", "Se": {"height_A": 1.19, "neighbours_A": {"Cu": [2.43, 2.55, 2.56, 2.56, 2.56, 2.57, 2.59, 2.61, 2.64, 2.7, 2.71]}, "next_atom_beyond_those_A": 3.5, "Voronoi_volume_A3": 12.8, "from_the_nearest_Cu_site_A": 0.03, "Bader_charge_e": -0.53}, "over_the_lowest_form_eV": {"r²SCAN": 0.0}}, {"form": "B", "Se": {"height_A": 0.01, "neighbours_A": {"Cu": [2.59, 2.6, 2.62, 2.63, 2.63, 2.63, 2.64, 2.65, 2.65, 2.65, 2.65, 2.66]}, "next_atom_beyond_those_A": 3.61, "Voronoi_volume_A3": 13.1, "from_the_nearest_Cu_site_A": 0.01, "Bader_charge_e": -0.54}, "over_the_lowest_form_eV": {"r²SCAN": 0.04}}], "lowest_form_over_the_lowest_state_of_Se_here_eV": {"r²SCAN": 0.0, "PBEsol": 0.0, "RPBE": 0.0}}, {"defect": "Se in place of Cu, with one Cu vacancy", "searched": {"PET-MAD": {"starts": 142, "forms": 113, "paths": 190}, "r²SCAN": {"forms": 12, "paths": 11, "further_tops_looked_at": 2}}, "forms": [{"form": "A", "Se": {"height_A": 0.86, "neighbours_A": {"Cu": [2.38, 2.41, 2.42, 2.45, 2.52, 2.65, 2.66]}, "next_atom_beyond_those_A": 3.02, "Voronoi_volume_A3": 14.9, "from_the_nearest_Cu_site_A": 1.31, "Bader_charge_e": -0.54}, "emptiest_Cu_site_before_it_was_emptied": {"height_A": 1.19, "neighbours_A": {"Cu": [2.39, 2.49, 2.51, 2.51, 2.51, 2.51, 2.53, 2.53, 2.57, 2.59, 2.59]}, "next_atom_beyond_those_A": 3.48, "Voronoi_volume_A3": 11.8}, "nearest_atom_to_that_site_now_A": 1.32, "Se_to_that_A": 1.32, "over_the_lowest_form_eV": {"r²SCAN": 0.0}}, {"form": "B", "Se": {"height_A": 0.89, "neighbours_A": {"Cu": [2.53, 2.56, 2.57, 2.59, 2.62, 2.64, 2.67, 2.67, 2.75, 2.76]}, "next_atom_beyond_those_A": 3.3, "Voronoi_volume_A3": 15.0, "from_the_nearest_Cu_site_A": 0.3, "Bader_charge_e": -0.51}, "emptiest_Cu_site_before_it_was_emptied": {"height_A": 1.19, "neighbours_A": {"Cu": [2.39, 2.49, 2.51, 2.51, 2.51, 2.51, 2.53, 2.53, 2.57, 2.59, 2.59]}, "next_atom_beyond_those_A": 3.48, "Voronoi_volume_A3": 11.8}, "nearest_atom_to_that_site_now_A": 2.09, "Se_to_that_A": 2.09, "over_the_lowest_form_eV": {"r²SCAN": 0.04}}, {"form": "C", "Se": {"height_A": 1.21, "neighbours_A": {"Cu": [2.42, 2.46, 2.46, 2.56, 2.62, 2.62, 2.63, 2.64, 2.75, 2.8]}, "next_atom_beyond_those_A": 3.31, "Voronoi_volume_A3": 14.0, "from_the_nearest_Cu_site_A": 0.2, "Bader_charge_e": -0.54}, "emptiest_Cu_site_before_it_was_emptied": {"height_A": 1.19, "neighbours_A": {"Cu": [2.39, 2.49, 2.51, 2.51, 2.51, 2.51, 2.53, 2.53, 2.57, 2.59, 2.59]}, "next_atom_beyond_those_A": 3.48, "Voronoi_volume_A3": 11.8}, "nearest_atom_to_that_site_now_A": 2.27, "Se_to_that_A": 2.33, "over_the_lowest_form_eV": {"r²SCAN": 0.06}}, {"form": "D", "Se": {"height_A": 0.08, "neighbours_A": {"Cu": [2.53, 2.54, 2.55, 2.58, 2.6, 2.67, 2.67, 2.68, 2.68, 2.72, 2.72]}, "next_atom_beyond_those_A": 3.52, "Voronoi_volume_A3": 14.0, "from_the_nearest_Cu_site_A": 0.13, "Bader_charge_e": -0.55}, "emptiest_Cu_site_before_it_was_emptied": {"height_A": 1.19, "neighbours_A": {"Cu": [2.39, 2.49, 2.51, 2.51, 2.51, 2.51, 2.53, 2.53, 2.57, 2.59, 2.59]}, "next_atom_beyond_those_A": 3.48, "Voronoi_volume_A3": 11.8}, "nearest_atom_to_that_site_now_A": 2.29, "Se_to_that_A": 2.45, "over_the_lowest_form_eV": {"r²SCAN": 0.14}}, {"form": "E", "Se": {"height_A": 0.16, "neighbours_A": {"Cu": [2.53, 2.54, 2.54, 2.55, 2.64, 2.65, 2.66, 2.72, 2.74, 2.75, 2.75]}, "next_atom_beyond_those_A": 3.49, "Voronoi_volume_A3": 14.1, "from_the_nearest_Cu_site_A": 0.18, "Bader_charge_e": -0.54}, "emptiest_Cu_site_before_it_was_emptied": {"height_A": 2.2, "neighbours_A": {"Cu": [2.49, 2.51, 2.51, 2.53, 2.53, 2.54, 2.54, 2.54, 2.54, 2.55, 2.57, 2.57]}, "next_atom_beyond_those_A": 3.55, "Voronoi_volume_A3": 11.5}, "nearest_atom_to_that_site_now_A": 2.39, "Se_to_that_A": 2.39, "over_the_lowest_form_eV": {"r²SCAN": 0.26}}, {"form": "F", "Se": {"height_A": 1.16, "neighbours_A": {"Cu": [2.4, 2.48, 2.48, 2.59, 2.6, 2.6, 2.61, 2.63, 2.78, 2.79]}, "next_atom_beyond_those_A": 3.47, "Voronoi_volume_A3": 14.2, "from_the_nearest_Cu_site_A": 0.16, "Bader_charge_e": -0.52}, "emptiest_Cu_site_before_it_was_emptied": {"height_A": 0.0, "neighbours_A": {"Cu": [2.53, 2.53, 2.57, 2.57, 2.57, 2.57, 2.57, 2.57, 2.59, 2.59, 2.59, 2.59]}, "next_atom_beyond_those_A": 3.6, "Voronoi_volume_A3": 12.1}, "nearest_atom_to_that_site_now_A": 2.41, "Se_to_that_A": 2.41, "over_the_lowest_form_eV": {"r²SCAN": 0.31}}, {"form": "G", "Se": {"height_A": 1.12, "neighbours_A": {"Cu": [2.38, 2.51, 2.54, 2.54, 2.59, 2.6, 2.61, 2.64, 2.68, 2.68, 2.77]}, "next_atom_beyond_those_A": 3.48, "Voronoi_volume_A3": 12.8, "from_the_nearest_Cu_site_A": 0.2, "Bader_charge_e": -0.56}, "emptiest_Cu_site_before_it_was_emptied": {"height_A": 1.19, "neighbours_A": {"Cu": [2.39, 2.49, 2.51, 2.51, 2.51, 2.51, 2.53, 2.53, 2.57, 2.59, 2.59]}, "next_atom_beyond_those_A": 3.48, "Voronoi_volume_A3": 11.8}, "nearest_atom_to_that_site_now_A": 2.2, "Se_to_that_A": 3.29, "over_the_lowest_form_eV": {"r²SCAN": 0.37}}], "lowest_form_over_the_lowest_state_of_Se_here_eV": {"r²SCAN": 0.54, "PBEsol": 0.68, "RPBE": 0.48}, "main_hops": [{"hop": 1, "between_forms": ["A", "G"], "atoms_that_move_A": [["Cu", 2.13], ["Se", 1.12]], "Se_at_the_top": {"height_A": 1.04, "neighbours_A": {"Cu": [2.39, 2.43, 2.45, 2.45, 2.47, 2.61, 2.66, 2.92, 2.95, 2.99]}, "next_atom_beyond_those_A": 3.09, "Voronoi_volume_A3": 13.3, "Bader_charge_e": -0.56}, "top_over_its_two_ends_eV": {"r²SCAN": [0.51, 0.14]}, "top_over_the_lowest_form_eV": {"r²SCAN": 0.51}}, {"hop": 2, "between_forms": ["F", "D"], "atoms_that_move_A": [["Se", 2.29]], "Se_at_the_top": {"height_A": 0.69, "neighbours_A": {"Cu": [2.29, 2.33, 2.45, 2.52, 2.7]}, "next_atom_beyond_those_A": 2.97, "Voronoi_volume_A3": 15.8, "Bader_charge_e": -0.47}, "top_over_its_two_ends_eV": {"r²SCAN": [0.24, 0.42]}, "top_over_the_lowest_form_eV": {"r²SCAN": 0.55}}, {"hop": 3, "between_forms": ["G", "B"], "atoms_that_move_A": [["Cu", 2.59]], "Cu_at_the_top": {"height_A": 1.07, "neighbours_A": {"Cu": [2.36, 2.37, 2.43, 2.63, 2.63, 2.75, 2.84, 2.93], "Se": [2.41]}, "next_atom_beyond_those_A": 3.15, "Voronoi_volume_A3": 14.3, "Bader_charge_e": 0.12}, "top_over_its_two_ends_eV": {"r²SCAN": [0.28, 0.62]}, "top_over_the_lowest_form_eV": {"r²SCAN": 0.65}}, {"hop": 4, "between_forms": ["C", "one that isn't listed"], "atoms_that_move_A": [["Cu", 2.55]], "Cu_at_the_top": {"height_A": 1.7, "neighbours_A": {"Cu": [2.29, 2.37, 2.39], "Se": [2.35]}, "next_atom_beyond_those_A": 2.71, "Voronoi_volume_A3": 14.7, "Bader_charge_e": 0.14}, "top_over_the_lowest_form_eV": {"r²SCAN": 0.88}}, {"hop": 5, "between_forms": ["F", "one that isn't listed"], "atoms_that_move_A": [["Cu", 2.47]], "Cu_at_the_top": {"height_A": 0.67, "neighbours_A": {"Cu": [2.33, 2.33, 2.35, 2.5, 2.51, 2.58, 2.64]}, "next_atom_beyond_those_A": 3.11, "Voronoi_volume_A3": 14.7, "Bader_charge_e": 0.05}, "top_over_the_lowest_form_eV": {"r²SCAN": 0.89}}, {"hop": 6, "between_forms": ["one that isn't listed", "B"], "atoms_that_move_A": [["Cu", 2.69]], "Cu_at_the_top": {"height_A": 0.79, "neighbours_A": {"Cu": [2.32, 2.32, 2.54, 2.56, 2.57, 2.7], "Se": [2.34]}, "next_atom_beyond_those_A": 3.09, "Voronoi_volume_A3": 14.9, "Bader_charge_e": 0.14}, "top_over_the_lowest_form_eV": {"r²SCAN": 0.91}}, {"hop": 7, "between_forms": ["D", "E"], "atoms_that_move_A": [["Cu", 2.55]], "Cu_at_the_top": {"height_A": 1.73, "neighbours_A": {"Cu": [2.3, 2.37, 2.37], "Se": [2.36]}, "next_atom_beyond_those_A": 2.7, "Voronoi_volume_A3": 14.9, "Bader_charge_e": 0.15}, "top_over_its_two_ends_eV": {"r²SCAN": [0.82, 0.7]}, "top_over_the_lowest_form_eV": {"r²SCAN": 0.95}}], "lowest_route_along_[1-10]": {"hops_in_a_repeat": 4, "repeat_A": {"[1-10]": 2.53, "[33-2]": 0.0}, "highest_hop": 3, "migration_barrier_eV": {"r²SCAN": 0.65, "PBEsol": 0.6, "RPBE": 0.54}}, "lowest_route_along_[33-2]": {"hops_in_a_repeat": 11, "repeat_A": {"[1-10]": 1.27, "[33-2]": 4.19}, "highest_hop": 7, "migration_barrier_eV": {"r²SCAN": 0.95, "PBEsol": 0.96, "RPBE": 0.82}}}, {"defect": "Se as an interstitial, or on a site beside an interstitial Cu atom", "not_calculated": "The learned potential put this defect's forms, and any routes that it found, over 1 eV above another's."}], "result": {"in the perfect crystal": {"carried_in_r²SCAN_by": "Se in place of Cu, with one Cu vacancy", "activation_energy_eV": {"r²SCAN": 1.58, "PBEsol": 1.74, "RPBE": 1.39}}, "along [1-10]": {"carried_in_r²SCAN_by": "Se in place of Cu, with one Cu vacancy", "activation_energy_eV": {"r²SCAN": 1.19, "PBEsol": 1.29, "RPBE": 1.02}}, "along [33-2]": {"carried_in_r²SCAN_by": "Se in place of Cu, with one Cu vacancy", "activation_energy_eV": {"r²SCAN": 1.49, "PBEsol": 1.64, "RPBE": 1.3}}, "segregation_energy_eV_negative_if_bound": {"r²SCAN": -0.35, "PBEsol": -0.33, "RPBE": -0.27}, "easiest_top_over_the_lowest_state_in_the_perfect_crystal_eV": {"r²SCAN": 0.84, "PBEsol": 0.96, "RPBE": 0.75}, "easiest_direction_less_the_perfect_crystal_eV": {"r²SCAN": -0.39, "PBEsol": -0.45, "RPBE": -0.37}, "agreement": "The methods agree on the sign. In r²SCAN, PBEsol and RPBE the activation energy is lower along the boundary. They span 0.08 eV, or 18% of the largest.", "with_the_segregation_energy_counted": {"about": "That difference plus the segregation energy is the change in the activation energy of the flux of Se, while it's dilute and in equilibrium with the perfect crystal. A strongly bound one soon fills its sites, and then gains less.", "easiest_direction_less_the_perfect_crystal_eV": {"r²SCAN": -0.74, "PBEsol": -0.78, "RPBE": -0.64}, "agreement": "The methods agree on the sign. In r²SCAN, PBEsol and RPBE that flux has a lower activation energy along the boundary. They span 0.14 eV, or 18% of the largest."}, "log10_rates": {"about": "The common logarithm of (kT/h) exp(−E/kT), per second, with that activation energy as E. The prefactor is assumed, and entropies and correlation are left out, so it may be off by a few powers of ten.", "at_100_C": {"easiest direction": {"r²SCAN": -3.2, "PBEsol": -4.5, "RPBE": -0.9, "spread": 3.6}, "perfect crystal": {"r²SCAN": -8.4, "PBEsol": -10.6, "RPBE": -5.9, "spread": 4.7}}, "at_400_C": {"easiest direction": {"r²SCAN": 4.2, "PBEsol": 3.5, "RPBE": 5.5, "spread": 2.0}, "perfect crystal": {"r²SCAN": 1.3, "PBEsol": 0.1, "RPBE": 2.7, "spread": 2.6}}}}, "structures": {"of": "Se in place of Cu, with one Cu vacancy, at the boundary, relaxed in r²SCAN", "cell_A": [[5.0567, -8.3857, 0.0], [5.0567, 8.3857, 0.0], [0.0, 0.0, 24.0057]], "boundary_at_z_A": 12.0, "symbols": "Cu Cu Cu Cu Cu Cu Cu Cu Cu Cu Cu Cu Cu Cu Cu Cu Cu Cu Cu Cu Cu Cu Cu Cu Cu Cu Cu Cu Cu Cu Cu Cu Cu Cu Cu Cu Cu Cu Cu Cu Cu Cu Cu Cu Cu Cu Cu Cu Cu Cu Cu Cu Cu Cu Cu Cu Cu Cu Cu Cu Cu Cu Cu Cu Cu Cu Cu Cu Cu Cu Cu Cu Cu Cu Cu Cu Cu Cu Cu Cu Cu Cu Cu Cu Cu Cu Cu Cu Cu Cu Cu Cu Cu Cu Cu Cu Cu Cu Cu Cu Cu Cu Cu Cu Cu Cu Cu Cu Cu Cu Cu Cu Cu Cu Cu Cu Cu Cu Cu Cu Cu Cu Cu Cu Cu Cu Cu Cu Cu Cu Cu Cu Cu Cu Cu Cu Cu Cu Cu Cu Cu Cu Cu Cu Cu Cu Cu Cu Cu Cu Cu Cu Cu Cu Cu Cu Cu Cu Cu Cu Cu Cu Cu Cu Cu Cu Cu Cu Cu Cu Cu Cu Cu Cu Se", "lowest_form_A": [[3.16, 2.12, 0.0], [1.9, 0.2, 1.2], [1.9, 0.2, 22.81], [5.69, 2.12, 0.0], [4.42, 0.2, 1.2], [4.42, 0.2, 22.81], [6.95, 6.31, 0.0], [5.69, 4.39, 1.2], [5.69, 4.39, 22.81], [6.95, -2.08, 0.0], [5.69, -4.0, 1.2], [5.69, -4.0, 22.81], [8.22, 2.12, 0.0], [6.95, 0.2, 1.2], [6.95, 0.2, 22.81], [9.48, 6.31, 0.0], [8.22, 4.39, 1.2], [8.22, 4.39, 22.81], [9.48, -2.08, 0.0], [8.22, -4.0, 1.2], [8.22, -4.0, 22.81], [10.75, 2.12, 0.0], [9.48, 0.2, 1.2], [9.48, 0.2, 22.81], [1.9, 2.48, 2.2], [0.64, 0.58, 3.33], [3.17, 2.87, 4.37], [1.91, 0.97, 5.47], [1.91, 3.26, 6.54], [0.65, 1.36, 7.63], [3.17, 3.64, 8.68], [1.9, 1.74, 9.82], [0.61, 2.01, 12.01], [1.83, 3.95, 13.14], [1.91, 1.68, 14.22], [3.18, 3.59, 15.28], [0.64, 1.32, 16.38], [1.91, 3.22, 17.46], [1.9, 0.94, 18.53], [3.17, 2.84, 19.63], [0.64, 0.56, 20.68], [1.9, 2.47, 21.8], [4.43, 2.47, 2.2], [3.16, 0.58, 3.32], [5.69, 2.86, 4.38], [4.43, 0.97, 5.47], [4.43, 3.26, 6.54], [3.17, 1.37, 7.64], [5.71, 3.64, 8.68], [4.45, 1.73, 9.82], [6.94, 3.98, 10.81], [3.19, 1.87, 12.06], [4.54, 3.95, 13.13], [4.46, 1.68, 14.22], [5.7, 3.6, 15.31], [3.18, 1.32, 16.38], [4.43, 3.22, 17.46], [4.44, 0.94, 18.53], [5.69, 2.84, 19.63], [3.16, 0.56, 20.68], [4.42, 2.47, 21.8], [5.69, 6.67, 2.2], [4.43, 4.77, 3.32], [6.96, 7.06, 4.37], [5.7, 5.16, 5.46], [5.7, 7.45, 6.52], [4.45, 5.55, 7.61], [6.98, 7.83, 8.66], [5.72, 5.92, 9.78], [5.71, 8.18, 10.8], [4.47, 6.31, 11.99], [5.72, 8.15, 13.2], [5.71, 5.88, 14.2], [6.97, 7.78, 15.35], [4.44, 5.51, 16.37], [5.7, 7.41, 17.48], [5.7, 5.13, 18.53], [6.96, 7.03, 19.63], [4.43, 4.76, 20.68], [5.69, 6.66, 21.8], [5.69, -1.72, 2.2], [4.43, -3.62, 3.32], [6.96, -1.33, 4.37], [5.7, -3.22, 5.46], [5.69, -0.93, 6.52], [4.43, -2.84, 7.62], [6.95, -0.54, 8.65], [5.69, -2.46, 9.78], [5.7, -0.21, 10.8], [4.44, -2.15, 12.0], [5.7, -0.23, 13.2], [5.71, -2.5, 14.2], [6.97, -0.6, 15.33], [4.44, -2.88, 16.39], [5.71, -0.98, 17.48], [5.7, -3.26, 18.53], [6.96, -1.35, 19.63], [4.43, -3.63, 20.68], [5.69, -1.72, 21.8], [6.95, 2.47, 2.2], [5.69, 0.58, 3.33], [8.22, 2.86, 4.37], [6.96, 0.97, 5.47], [6.97, 3.25, 6.52], [5.69, 1.36, 7.63], [8.23, 3.63, 8.69], [6.96, 1.73, 9.79], [5.76, 2.0, 12.01], [7.0, 3.97, 13.2], [6.98, 1.7, 14.22], [8.24, 3.6, 15.35], [5.71, 1.32, 16.38], [6.96, 3.22, 17.47], [6.96, 0.94, 18.54], [8.22, 2.84, 19.63], [5.69, 0.56, 20.68], [6.95, 2.47, 21.8], [8.22, 6.67, 2.2], [6.96, 4.77, 3.32], [9.48, 7.06, 4.37], [8.23, 5.16, 5.47], [8.23, 7.45, 6.52], [6.97, 5.54, 7.62], [9.49, 7.83, 8.66], [8.23, 5.89, 9.8], [8.23, 8.15, 10.8], [6.98, 6.23, 12.0], [8.24, 8.12, 13.22], [8.24, 5.88, 14.23], [9.5, 7.78, 15.35], [6.96, 5.51, 16.39], [8.23, 7.41, 17.48], [8.23, 5.13, 18.54], [9.49, 7.03, 19.63], [6.96, 4.76, 20.68], [8.22, 6.66, 21.8], [8.22, -1.72, 2.2], [6.96, -3.62, 3.32], [9.49, -1.33, 4.37], [8.22, -3.23, 5.46], [8.23, -0.94, 6.52], [6.96, -2.84, 7.61], [9.51, -0.54, 8.65], [8.23, -2.36, 9.7], [8.23, -0.17, 10.8], [6.95, -2.08, 11.99], [8.24, -0.21, 13.2], [8.24, -2.51, 14.2], [9.5, -0.6, 15.33], [6.98, -2.88, 16.37], [8.23, -0.97, 17.48], [8.23, -3.25, 18.53], [9.49, -1.35, 19.64], [6.96, -3.63, 20.68], [8.22, -1.72, 21.8], [9.48, 2.48, 2.2], [8.22, 0.58, 3.33], [10.75, 2.86, 4.38], [9.49, 0.97, 5.47], [9.49, 3.26, 6.52], [8.23, 1.36, 7.62], [10.75, 3.64, 8.68], [9.51, 1.73, 9.79], [9.53, 3.99, 10.81], [8.24, 2.08, 12.0], [9.48, 3.97, 13.2], [9.5, 1.7, 14.21], [10.77, 3.6, 15.31], [8.23, 1.32, 16.38], [9.5, 3.22, 17.47], [9.49, 0.94, 18.54], [10.75, 2.84, 19.63], [8.22, 0.56, 20.68], [9.48, 2.47, 21.8], [3.17, 4.14, 11.14]], "top_of_the_easiest_route_A": [[3.16, 2.12, 0.0], [1.9, 0.2, 1.2], [1.9, 0.2, 22.81], [5.69, 2.12, 0.0], [4.42, 0.2, 1.2], [4.42, 0.2, 22.81], [6.95, 6.31, 0.0], [5.69, 4.39, 1.2], [5.69, 4.39, 22.81], [6.95, -2.08, 0.0], [5.69, -4.0, 1.2], [5.69, -4.0, 22.81], [8.22, 2.12, 0.0], [6.95, 0.2, 1.2], [6.95, 0.2, 22.81], [9.48, 6.31, 0.0], [8.22, 4.39, 1.2], [8.22, 4.39, 22.81], [9.48, -2.08, 0.0], [8.22, -4.0, 1.2], [8.22, -4.0, 22.81], [10.75, 2.12, 0.0], [9.48, 0.2, 1.2], [9.48, 0.2, 22.81], [1.9, 2.47, 2.2], [0.64, 0.56, 3.32], [3.17, 2.85, 4.38], [1.91, 0.94, 5.47], [1.92, 3.22, 6.54], [0.64, 1.31, 7.62], [3.2, 3.6, 8.71], [1.91, 1.64, 9.77], [0.62, 1.99, 12.03], [2.92, 3.96, 13.08], [1.95, 1.78, 14.18], [3.2, 3.65, 15.4], [0.67, 1.36, 16.37], [1.91, 3.25, 17.49], [1.91, 0.96, 18.54], [3.17, 2.86, 19.64], [0.64, 0.58, 20.68], [1.9, 2.47, 21.8], [4.43, 2.47, 2.2], [3.17, 0.57, 3.33], [5.69, 2.85, 4.38], [4.43, 0.95, 5.47], [4.43, 3.23, 6.55], [3.18, 1.32, 7.63], [5.69, 3.6, 8.71], [4.47, 1.68, 9.79], [4.54, 3.95, 11.0], [3.25, 1.83, 11.96], [4.44, 1.82, 14.16], [5.7, 3.64, 15.33], [3.18, 1.36, 16.37], [4.45, 3.25, 17.5], [4.43, 0.96, 18.54], [5.7, 2.86, 19.64], [3.17, 0.57, 20.68], [4.43, 2.47, 21.81], [5.69, 6.66, 2.2], [4.43, 4.76, 3.32], [6.96, 7.04, 4.37], [5.7, 5.14, 5.47], [5.7, 7.42, 6.52], [4.44, 5.51, 7.63], [6.96, 7.77, 8.67], [5.7, 5.87, 9.83], [5.71, 8.14, 10.82], [4.45, 6.25, 12.07], [5.73, 8.18, 13.23], [5.69, 5.9, 14.23], [6.98, 7.82, 15.34], [4.46, 5.55, 16.42], [5.71, 7.45, 17.49], [5.71, 5.16, 18.55], [6.97, 7.05, 19.64], [4.43, 4.77, 20.68], [5.69, 6.67, 21.8], [5.69, -1.72, 2.2], [4.43, -3.63, 3.32], [6.96, -1.35, 4.37], [5.7, -3.25, 5.47], [5.7, -0.96, 6.53], [4.44, -2.87, 7.62], [6.97, -0.59, 8.68], [5.68, -2.46, 9.79], [5.71, -0.23, 10.82], [4.43, -2.12, 12.03], [5.7, -0.2, 13.22], [5.73, -2.5, 14.2], [6.96, -0.55, 15.36], [4.45, -2.85, 16.37], [5.7, -0.94, 17.48], [5.7, -3.23, 18.54], [6.96, -1.33, 19.64], [4.43, -3.62, 20.68], [5.69, -1.72, 21.8], [6.95, 2.47, 2.2], [5.69, 0.57, 3.33], [8.22, 2.84, 4.37], [6.96, 0.94, 5.47], [6.96, 3.23, 6.53], [5.71, 1.32, 7.63], [8.22, 3.59, 8.66], [6.98, 1.69, 9.8], [6.99, 3.96, 10.82], [5.75, 2.02, 12.01], [6.88, 3.98, 13.2], [6.97, 1.72, 14.22], [8.23, 3.62, 15.32], [5.69, 1.36, 16.37], [6.97, 3.25, 17.48], [6.96, 0.96, 18.53], [8.23, 2.86, 19.63], [5.69, 0.57, 20.68], [6.96, 2.47, 21.8], [8.22, 6.66, 2.2], [6.96, 4.76, 3.32], [9.49, 7.04, 4.37], [8.22, 5.14, 5.47], [8.23, 7.42, 6.52], [6.96, 5.51, 7.62], [9.5, 7.79, 8.66], [8.22, 5.87, 9.78], [8.23, 8.1, 10.79], [6.96, 6.22, 12.02], [8.23, 8.15, 13.22], [8.23, 5.89, 14.21], [9.5, 7.82, 15.33], [6.97, 5.54, 16.38], [8.24, 7.44, 17.48], [8.23, 5.15, 18.53], [9.49, 7.05, 19.64], [6.96, 4.77, 20.68], [8.22, 6.67, 21.81], [8.22, -1.72, 2.2], [6.96, -3.63, 3.33], [9.49, -1.35, 4.37], [8.23, -3.25, 5.47], [8.23, -0.96, 6.53], [6.98, -2.86, 7.62], [9.5, -0.6, 8.68], [8.27, -2.48, 9.82], [8.24, -0.22, 10.83], [6.99, -2.06, 12.08], [8.25, -0.19, 13.23], [8.26, -2.41, 14.29], [9.51, -0.55, 15.36], [6.97, -2.84, 16.4], [8.23, -0.94, 17.49], [8.23, -3.23, 18.55], [9.49, -1.33, 19.64], [6.96, -3.62, 20.68], [8.22, -1.72, 21.8], [9.48, 2.47, 2.2], [8.22, 0.56, 3.32], [10.76, 2.85, 4.37], [9.49, 0.94, 5.46], [9.49, 3.22, 6.52], [8.23, 1.32, 7.62], [10.73, 3.59, 8.63], [9.48, 1.68, 9.79], [9.44, 3.96, 10.81], [8.24, 2.07, 12.02], [9.47, 3.99, 13.21], [9.52, 1.72, 14.22], [10.81, 3.64, 15.28], [8.24, 1.35, 16.39], [9.51, 3.25, 17.46], [9.5, 0.96, 18.53], [10.75, 2.86, 19.63], [8.22, 0.58, 20.68], [9.48, 2.47, 21.8], [1.87, 3.97, 10.91]]}, "run_times": ["search for forms and paths on the learned potential PET-MAD, 11 runs (107 to 176 atoms): 2 to 1,559 s each on 8 vCPUs (AMD EPYC, Intel Xeon).", "search for forms and paths on the learned potential PET-MAD, 2 runs (175 to 177 atoms): 956 to 4,441 s each on 16 vCPUs (AMD EPYC).", "force constants on the learned potential PET-MAD, from which DFT's optimiser starts, 13 runs (175 to 176 atoms): 52 to 264 s each on 8 vCPUs (AMD EPYC, Intel Xeon).", "r²SCAN relaxations of forms, paths and saddles in the DFT code, 14 runs (175 to 176 atoms): 11 to 64 s each on one H100.", "r²SCAN single point, with a search for lower electronic states, in the DFT code, 20 runs (107 to 176 atoms): 37 to 90 s each on one H100.", "PBEsol stresses of the perfect crystal, for its lattice, in the DFT code (1 atoms): 4 s on 16 vCPUs (AMD EPYC).", "PBEsol single point, with a search for lower electronic states, in the DFT code, 7 runs (175 to 176 atoms): 27 to 38 s each on one H100.", "RPBE stresses of the perfect crystal, for its lattice, in the DFT code (1 atoms): 5 s on 16 vCPUs (AMD EPYC).", "RPBE single point, with a search for lower electronic states, in the DFT code, 7 runs (175 to 176 atoms): 27 to 35 s each on one H100.", "r²SCAN single point, with a search for lower electronic states, in the DFT code, 2 runs (108 to 176 atoms): 371 to 789 s each on 16 vCPUs (AMD EPYC).", "PBEsol single point, with a search for lower electronic states, in the DFT code (176 atoms): 521 s on 16 vCPUs (AMD EPYC).", "RPBE single point, with a search for lower electronic states, in the DFT code (176 atoms): 469 s on 16 vCPUs (AMD EPYC).", "r²SCAN relaxations of forms, paths and saddles in the DFT code, 4 runs (107 to 108 atoms): 208 to 390 s each on 8 vCPUs (AMD EPYC 9755).", "PBEsol single point, with a search for lower electronic states, in the DFT code, 4 runs (107 to 108 atoms): 311 to 662 s each on 8 vCPUs (AMD EPYC, AMD EPYC 9755).", "RPBE single point, with a search for lower electronic states, in the DFT code, 4 runs (107 to 108 atoms): 339 to 1,327 s each on 8 vCPUs (AMD EPYC, AMD EPYC 9755)."]}